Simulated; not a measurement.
{"formula": "ZrCo5P2", "space_group": "Immm", "property": "plasma frequency and Fermi velocity", "method": {"name": "r²SCAN", "program": "The DFT code and BoltzTraP2 26.3.1", "known_error": "In our tests on 28 metals, its plasma frequencies missed the measured ones by 13% in the median and were mostly too high, most of all in the magnets Fe and FeSn, at 1.7 and 2.6 times the measured."}, "notes": ["BoltzTraP2 interpolated the bands from 486 irreducible k-points. The sums over the Fermi surface are at 300 K, without spin–orbit coupling. The plasma frequency is Drude's, unscreened. All electrons are taken to have one mean free path λ, which isn't calculated. Correlations that make electrons heavier are left out.", "These are the figures of the magnetic order that is given, and can change much with that order.", "The remaining notes are on the crystal's structure and ground state.", "r²SCAN puts the magnetic metals Cr, Fe and Co too low in energy beside many of their compounds, so one that has been made can seem unstable, most of all where that element is among its competing phases.", "r²SCAN can give a metal moments that are too large, or that the real one lacks, and can choose the wrong order."], "structure": {"cell": {"a": 3.488, "b": 6.292, "c": 8.56}, "sites": [["Zr", "2a", 0, 0, 0], ["Co", "2d", 0.5, 0, 0.5], ["Co", "8l", 0, 0.1933, 0.3533], ["P", "4j", 0.5, 0, 0.2508]], "relaxed_in": "r²SCAN", "starting_structure": "a calculated one from the Alexandria database"}, "values": {"plasma_frequency_eV": 2.4, "rms_fermi_velocity_1e5_m_per_s": 2.28, "resistivity_times_mean_free_path_1e-16_ohm_m2": 21.0, "lowest_plasma_frequency_eV": 1.51, "highest_plasma_frequency_eV": 3.04, "resistivity_times_mean_free_path_along_best_axis_1e-16_ohm_m2": 12.8, "resistivity_times_mean_free_path_along_worst_axis_1e-16_ohm_m2": 46.1}, "ground_state": {"method": "r²SCAN", "program": "dft", "energy_above_hull_meV_per_atom": 146, "magnetic_order": "antiferromagnetic"}, "notes_on_the_results": {"notes": ["The plasma frequency is 3.04 eV along a, 2.41 along b and 1.51 along c, with a root mean square of 2.40. On their own k-mesh, these sums have 0.50 states per eV and atom at the Fermi level.", "The resistivity times λ is 12.8 × 10⁻¹⁶ Ω m² along a, 23.3 along b and 46.1 along c, with a harmonic mean of 21.0."]}, "run_times": {"this_property": ["r²SCAN single point with band energies, 6 runs (16 atoms, 540 k-points, spin-polarised): from 29 s (bands at 84 k-points) to 1.9 min (bands at 243 k-points) on 16 vCPUs, summing to 6.0 min.", "BoltzTraP2, band interpolation and Boltzmann transport, 3 runs (16 atoms, 18 bands): from 5 s (84 irreducible k-points) to 6 s (486 irreducible k-points) on 4 vCPUs (AMD EPYC), summing to 17 s.", "Together these used 97 vCPU-minutes."]}}